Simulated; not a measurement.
{"title": "First ligand exchange, on hydroxylated hexagonal La₂O₃(0001), with 10.0 OH per nm²: Si₂Cl₆ binds at O–H and loses Cl as HCl", "sort": "first ligand exchange", "process": "Steps of this sort occur in a precursor's half-cycle of atomic layer deposition. These molecules and this surface are one of many combinations that were calculated for comparison, and need not be a working process.", "equation": "O–H* + Si₂Cl₆ → O–Si(SiCl₃)Cl₂* + HCl", "notation": "A star marks what is bound to the surface. SiCl₃ is trichlorosilyl.", "surface": "hydroxylated hexagonal La₂O₃(0001), with 10.0 OH per nm²", "molecules": ["Si₂Cl₆, hexachlorodisilane (HCDS)", "HCl, hydrogen chloride"], "series": [{"series": "on several surfaces: Si₂Cl₆ binds at X–H and loses Cl as HCl", "what_changes": "the surface", "here": "hydroxylated hexagonal La₂O₃(0001), with 10.0 OH per nm²"}], "method": {"slab": "The slab was cut from the bulk crystal, with 2 layers of five planes, of which the lowest is held. Water was split on it, at places that were sought with the learned potential PET-MAD and ranked in r²SCAN+rVV10. Its top layer is an oxyhydroxide, with one OH in twelve buried. Its back is bare and relaxed. The cell has r²SCAN+rVV10's own lattice constants. The ending has many forms. This is the lowest that a search found in this cell, and an adsorbate may bring about a lower one. For this record DFT relaxed all but the 45 held atoms of the slab's 108 (La₃₆H₁₂O₆₀), in a periodic cell of 11.79 by 11.79 Å at 120° (1.20 nm²) that is 30 Å high.", "dft": "Plane-wave PAW DFT in our DFT code, with a cutoff of 540 eV (around which the plane waves fade out), the Γ point alone, Gaussian smearing of 0.01 eV and a dipole correction. Each gas is one molecule in a box, at the same cutoff. Structures were converged on r²SCAN+rVV10's own forces, to 0.03 eV/Å unless a doubt says otherwise, by our optimiser, in which a learned potential only chooses the next point. Each energy is then a single point with a search for lower electronic states, magnetic ones included. The values in HSE06-D3(BJ), rev-vdW-DF2, RPBE and ωB97M-V are such single points on r²SCAN+rVV10's structures, and not those methods' own minima or saddles. RPBE has no dispersion term, so can put a state that dispersion binds, as it does a large adsorbed molecule, far too high.", "search": "Paths were searched with the potential PET-MAD (PET-MAD-S 1.6, learned from r²SCAN without spin), with D3(BJ) added. From 22 choices of reacting atoms it relaxed 206 poses with the bonds half made, tried to climb from 37 of them to saddles, and drove the bonds from 20 other starts, and found 12 paths, repeats included. The choices were of these sorts: at an OH bonded to two La, with that group's own hydrogen; at an OH bonded to three La, with that group's own hydrogen; at an OH bonded to three La, with the proton of a neighbour, an OH bonded to two La; at an OH bonded to two La, with the proton of a neighbour, an OH bonded to three La. A second learned potential made 160 further searches for saddles and relaxed 200 poses of the adsorbed gas. 4 of the lowest paths were then tried in DFT. The record gives one that runs downhill from the gas if there is one, and otherwise the lowest, preferring those without side reactions. Each saddle has a negative curvature in DFT, and was followed down on both sides. A lower path, or another reaction altogether, may exist. Any barrier between the gas and the path's start wasn't searched for in DFT.", "zero_point_terms": "They are harmonic, from the vibrations of 15 atoms at and around the reacting bonds, with all the others held. Each is for r²SCAN+rVV10's own states, and needn't suit a method whose value is between others.", "warnings": "The optimiser's points go through the program's interface for dynamics, which can warn of a trajectory's energy whenever the search jumps to an unrelated structure. A real change of electronic state at a given structure shows against its single point, and is then listed as a doubt."}, "known_errors": ["This sort of step missed our check against measurements. Against 4 measured apparent activation energies, of silanes with silica's OH and of water with Al–CH₃, with zero-point terms added, r²SCAN+rVV10 was off by 0.27 eV on average (31% of their mean size), and too low in 2. On the same structures the error was 0.26 eV (30%) in HSE06-D3(BJ), 0.28 eV (33%) in rev-vdW-DF2, 0.48 eV (56%) in RPBE. Of 5 differences over 0.3 eV between those cases, r²SCAN+rVV10 had the right sign in 3, and was off by 0.45 eV (55%) on average. One reference was measured in supercritical CO₂, and one is our slope through two measured rates. No barrier of a metal precursor, or on a nitride, was checked. As a rough test of energies, one molecule's ligand exchanges in r²SCAN+rVV10 released this share of a whole cycle's measured heat, which includes the film's condensation: 72% for Al₂O₃.", "In 97 random steps of this kind, searched with one potential, a second search with twice the tries found a path more than 0.1 eV lower, or one with no barrier, in 16, where barriers averaged 0.9 eV. Three slower ones hadn't ended, and neither search can find a mechanism that wasn't among its routes.", "On our structures, mostly of non-metals, VASP's single points repeated 133 of r²SCAN+rVV10's barriers to 0.008 eV on average (1% of their mean size), and 159 reaction energies to 0.012 eV (1%). A finer k-mesh moved such values by under 0.01 eV on average (under 1%), and by 0.17 eV at most.", "Energies are electronic ones, extrapolated to no smearing, with no zero-point, thermal or entropy terms and no spin–orbit coupling. They hold for this slab and coverage, and the slab's size wasn't varied for this case."], "doubts": ["Some of these results are doubtful; see the notes after them."], "reacting_bonds": {"site_and_mechanism": "at an OH bonded to three La, with the proton of a neighbour, an OH bonded to two La", "bonds_to_form": ["H104–Cl114", "Si109–O93"], "bonds_to_break": ["O101–H104", "Si109–Cl114"], "pairs_that_the_search_drew_together": ["H96–O101"], "bonds_free_to_break_or_stay": ["O93–H96"]}, "outcome": "Two saddles were found on the path. After that the atoms had to be dragged into the product's bonding, and fell out of it when they were let go, so the path's end is no minimum. The path's end lies 0.98 eV above saddle 2, so the whole step needs more than its barrier. The path's largest rise is from intermediate 3 to the products apart.", "values": [{"quantity": "barrier, for a part of the step", "definition": "The energy of saddle 2 less that of intermediate 2. It's the path's largest rise from a minimum to a later saddle. In HSE06-D3(BJ), rev-vdW-DF2 and RPBE, another of the path's saddles or minima gives a larger value, which is the one given.", "eV": {"r²SCAN+rVV10": 0.06, "HSE06-D3(BJ)": 0.08, "rev-vdW-DF2": 0.03, "RPBE": 0.0, "ωB97M-V": 0.1}, "agreement": "The slab's 4 methods with dispersion span 0.07 eV.", "zero_point_term_to_add_eV": {"r²SCAN+rVV10": -0.01}}, {"quantity": "saddle's energy from the gas, for a part of the step", "definition": "The energy of saddle 2 less that of the reactants apart. It's negative where the saddle lies below the gas's level. In RPBE, another of the path's saddles or minima gives a larger value, which is the one given.", "eV": {"r²SCAN+rVV10": -2.59, "HSE06-D3(BJ)": -2.97, "rev-vdW-DF2": -2.34, "RPBE": -0.84, "ωB97M-V": -2.59}, "agreement": "The slab's 4 methods with dispersion agree on the sign, and span 0.63 eV, or 24% of r²SCAN+rVV10's value. RPBE, without dispersion, has the same sign as r²SCAN+rVV10.", "zero_point_term_to_add_eV": {"r²SCAN+rVV10": 0.06}}, {"quantity": "largest rise", "definition": "Each method's own largest rise from one state to a later one, between the reactants and the products, among the states that it calculated. In r²SCAN+rVV10 it's from intermediate 3 to the products apart.", "eV": {"r²SCAN+rVV10": 1.81, "HSE06-D3(BJ)": 1.88, "rev-vdW-DF2": 1.63, "RPBE": 1.03, "ωB97M-V": 1.73}, "agreement": "The slab's 4 methods with dispersion span 0.25 eV, or 14% of r²SCAN+rVV10's value.", "zero_point_term_to_add_eV": {"r²SCAN+rVV10": -0.19}}, {"quantity": "adsorption energy", "definition": "The energy of the path's start less that of the reactants apart. It's negative where the gas binds. In that state O93–Si109 formed already, though none of the step's bonds has parted. The value includes a change of the surface's own, in which O93–H96 parted. Only places near the reacting sites were searched.", "eV": {"r²SCAN+rVV10": -2.65, "HSE06-D3(BJ)": -3.05, "rev-vdW-DF2": -2.37, "RPBE": -0.84, "ωB97M-V": -2.68}, "agreement": "The slab's 4 methods with dispersion agree on the sign, and span 0.68 eV, or 26% of r²SCAN+rVV10's value. RPBE, without dispersion, has the same sign as r²SCAN+rVV10.", "zero_point_term_to_add_eV": {"r²SCAN+rVV10": 0.06}}, {"quantity": "reaction energy", "definition": "The energy of the products apart less that of the reactants apart. It's negative where the step releases energy. The surface after was relaxed from this path's end, and may not be in its lowest form.", "eV": {"r²SCAN+rVV10": -1.44, "HSE06-D3(BJ)": -1.76, "rev-vdW-DF2": -1.29, "RPBE": -0.41, "ωB97M-V": -1.56}, "agreement": "The slab's 4 methods with dispersion agree on the sign, and span 0.47 eV, or 33% of r²SCAN+rVV10's value. RPBE, without dispersion, has the same sign as r²SCAN+rVV10.", "zero_point_term_to_add_eV": {"r²SCAN+rVV10": -0.12}}, {"quantity": "reaction energy to the lowest product found", "definition": "The same equation's energy, to the lowest product of a separate search over sites and conformers, which a learned potential proposed and DFT relaxed. No path to that product was calculated. This case's series take this value. Its route or site, before it relaxed: at an OH bonded to three La, with that group's own hydrogen. In it O93 is bonded to Si109, La78, La74 and La81; Si109 is bonded to O93, Cl114, Cl116 and Si111.", "eV": {"r²SCAN+rVV10": -2.13, "HSE06-D3(BJ)": -2.53, "rev-vdW-DF2": -1.9, "RPBE": -0.55, "ωB97M-V": -2.24}, "agreement": "The slab's 4 methods with dispersion agree on the sign, and span 0.63 eV, or 30% of r²SCAN+rVV10's value. RPBE, without dispersion, has the same sign as r²SCAN+rVV10."}], "notes": ["Where two minima follow each other on the path, the saddle between them wasn't located. They can differ in conformation or in bonding.", "No rate is given, since the barrier or the vibrations that were calculated don't support one."], "states": {"about": "All of these are r²SCAN+rVV10's, unless a key names another method. An atom's number is its place in the cell, and a bonded neighbour is any atom within about 1.3 times the sum of the covalent radii, which at a saddle can be a mere contact. Energies count from the surface before the step, with any arriving gas far away. An imaginary wavenumber is from DFT's curvature along a direction that the optimiser's model gave, so its size is a lower limit. Stiff vibrations are the harmonic ones above 1300 cm⁻¹, of the atoms around the reacting bonds alone. Bader's charges are left out where their basins were doubtful, and on a slab with covalent bonds between like atoms, where their signs can mislead. Löwdin's are on another scale, and are too positive by the electrons that their orbitals miss, as their mean shows. A slab's gap and edges are those of the whole thin slab at its k-points, surface states and underside included, so they aren't the material's own. Where a molecule has no bound empty level, its LUMO is a state of its box. The dipole is the whole cell's, and is positive where its positive end is on top.", "in_order": [{"state": "the surface before the step", "is": "a minimum", "lengths_Å": {"O101–H104": 0.96, "H96–O101": 2.12, "O93–H96": 0.97}, "stiff_vibrations_per_cm": [3706, 3827], "bonded_neighbours_Å": {"O93": "H96 0.97, La74 2.48, La78 2.57", "H96": "O93 0.97", "O101": "H104 0.96, La80 2.48, La78 2.50", "H104": "O101 0.96"}, "bader_charges_e": {"O93": -1.32, "H96": 0.56, "O101": -1.28, "H104": 0.53}, "loewdin_charges_e": {"O93": -0.76, "H96": 0.38, "O101": -0.74, "H104": 0.36, "mean of all atoms": 0.02}, "gap_eV": {"r²SCAN+rVV10": 3.76, "HSE06-D3(BJ)": 4.39}, "band_edges_from_the_vacuum_eV": {"r²SCAN+rVV10": {"highest_filled": -4.61, "lowest_empty": -0.85}, "HSE06-D3(BJ)": {"highest_filled": -5.22, "lowest_empty": -0.83}}, "dipole_e_Å": 0.69}, {"state": "the arriving gas", "is": "a molecule of Si₂Cl₆", "lengths_Å": {"Si109–Cl114": 2.03}, "bonded_neighbours_Å": {"Si109": "Cl116 2.03, Cl114 2.03, Cl115 2.03, Si111 2.33", "Cl114": "Si109 2.03"}, "bader_charges_e": {"Si109": 2.27, "Cl114": -0.76}, "loewdin_charges_e": {"Si109": 0.91, "Cl114": -0.2, "mean of all atoms": 0.08}, "homo_lumo_gap_eV": {"r²SCAN+rVV10": 6.07, "HSE06-D3(BJ)": 6.81}}, {"state": "the adsorbed complex", "is": "a minimum off the path, the lowest that was found with the gas whole and none of the step's bonds parted, which may lie at another site", "energy_eV": -2.04, "lengths_Å": {"Si109–Cl114": 2.28, "Si109–O101": 1.65, "Si109–H104": 2.28}, "other_bonds_since_the_reactants": "O101–Si109 formed, and La74–O86 parted"}, {"state": "the path's start", "is": "a minimum", "energy_eV": -2.65, "lengths_Å": {"H104–Cl114": 3.15, "Si109–O93": 1.6, "O101–H104": 0.97, "Si109–Cl114": 2.34, "H96–O101": 1.0, "O93–H96": 1.61}, "stiff_vibrations_per_cm": [1654, 3026, 3757], "bonded_neighbours_Å": {"O93": "Si109 1.60, La78 2.59, La74 2.64", "H96": "O101 1.00", "O101": "H104 0.97, H96 1.00, La80 2.59, La78 3.02", "H104": "O101 0.97", "Si109": "O93 1.60, Cl115 2.11, Cl116 2.32, Cl114 2.34, Si111 2.37", "Cl114": "Si109 2.34"}, "bader_charges_e": {"O93": -1.57, "H96": 0.63, "O101": -1.27, "H104": 0.6, "Si109": 2.48, "Cl114": -0.76, "sum over the atoms from the gas": -0.05}, "loewdin_charges_e": {"O93": -0.78, "H96": 0.38, "O101": -0.64, "H104": 0.4, "Si109": 1.03, "Cl114": -0.41, "mean of all atoms": 0.03}, "gap_eV": {"r²SCAN+rVV10": 3.82, "HSE06-D3(BJ)": 4.72}, "dipole_e_Å": -0.32, "other_bonds_since_the_reactants": "La74–Cl116 formed, and La78–O101 parted"}, {"state": "saddle 1", "is": "a saddle", "energy_eV": -2.61, "lengths_Å": {"H104–Cl114": 3.16, "Si109–O93": 1.6, "O101–H104": 0.97, "Si109–Cl114": 2.62, "H96–O101": 1.0, "O93–H96": 1.6}, "angles_deg": {"O101–H104–Cl114": 109, "Si109–Cl114–H104": 72, "Cl114–Si109–O93": 91, "H96–O93–Si109": 102}, "imaginary_wavenumber_per_cm": 20, "stiff_vibrations_per_cm": [1656, 3010, 3724], "bonded_neighbours_Å": {"O93": "Si109 1.60, La78 2.63, La74 2.67", "H96": "O101 1.00", "O101": "H104 0.97, H96 1.00, La80 2.57, La78 2.91", "H104": "O101 0.97", "Si109": "O93 1.60, Cl115 2.10, Cl116 2.20, Cl114 2.62, Si111 2.37", "Cl114": "Si109 2.62"}, "bader_charges_e": {"O93": -1.57, "H96": 0.63, "O101": -1.28, "H104": 0.61, "Si109": 2.4, "Cl114": -0.73}, "loewdin_charges_e": {"O93": -0.78, "H96": 0.38, "O101": -0.63, "H104": 0.4, "Si109": 1.03, "Cl114": -0.5, "mean of all atoms": 0.03}, "gap_eV": {"r²SCAN+rVV10": 3.9, "HSE06-D3(BJ)": 4.82}, "dipole_e_Å": -0.36}, {"state": "intermediate 1", "is": "a minimum", "energy_eV": -2.65, "lengths_Å": {"H104–Cl114": 3.06, "Si109–O93": 1.59, "O101–H104": 0.97, "Si109–Cl114": 3.12, "H96–O101": 1.0, "O93–H96": 1.6}}, {"state": "intermediate 2", "is": "a minimum", "energy_eV": -2.65, "lengths_Å": {"H104–Cl114": 2.4, "Si109–O93": 1.59, "O101–H104": 0.97, "Si109–Cl114": 3.16, "H96–O101": 1.0, "O93–H96": 1.64}, "stiff_vibrations_per_cm": [1658, 3091, 3607], "bonded_neighbours_Å": {"O93": "Si109 1.59, La74 2.62, La78 2.88", "H96": "O101 1.00", "O101": "H104 0.97, H96 1.00, La80 2.61, La78 2.78", "H104": "O101 0.97", "Si109": "O93 1.59, Cl115 2.09, Cl116 2.12, Si111 2.37", "Cl114": "none"}, "bader_charges_e": {"O93": -1.58, "H96": 0.64, "O101": -1.28, "H104": 0.61, "Si109": 2.36, "Cl114": -0.76}, "loewdin_charges_e": {"O93": -0.79, "H96": 0.39, "O101": -0.62, "H104": 0.4, "Si109": 1.04, "Cl114": -0.58, "mean of all atoms": 0.03}, "gap_eV": {"r²SCAN+rVV10": 4.18, "HSE06-D3(BJ)": 5.09}, "dipole_e_Å": -0.44, "other_bonds_since_the_reactants": "La81–Cl115 formed"}, {"state": "saddle 2", "is": "a saddle", "energy_eV": -2.59, "lengths_Å": {"H104–Cl114": 1.96, "Si109–O93": 1.58, "O101–H104": 1.01, "Si109–Cl114": 3.58, "H96–O101": 0.99, "O93–H96": 1.73}, "angles_deg": {"O101–H104–Cl114": 158, "Si109–Cl114–H104": 71, "Cl114–Si109–O93": 81, "H96–O93–Si109": 110}, "imaginary_wavenumber_per_cm": 26, "stiff_vibrations_per_cm": [1650, 2980, 3274], "bonded_neighbours_Å": {"O93": "Si109 1.58, La74 2.62, La78 3.00", "H96": "O101 0.99", "O101": "H96 0.99, H104 1.01, La80 2.57, La78 2.69", "H104": "O101 1.01", "Si109": "O93 1.58, Cl115 2.08, Cl116 2.11, Si111 2.38", "Cl114": "none"}, "bader_charges_e": {"O93": -1.58, "H96": 0.63, "O101": -1.3, "H104": 0.61, "Si109": 2.41, "Cl114": -0.77}, "loewdin_charges_e": {"O93": -0.8, "H96": 0.38, "O101": -0.62, "H104": 0.36, "Si109": 1.05, "Cl114": -0.6, "mean of all atoms": 0.03}, "gap_eV": {"r²SCAN+rVV10": 4.19, "HSE06-D3(BJ)": 5.16}, "dipole_e_Å": -0.46}, {"state": "intermediate 3", "is": "a minimum", "energy_eV": -3.25, "lengths_Å": {"H104–Cl114": 2.05, "Si109–O93": 1.57, "O101–H104": 0.99, "Si109–Cl114": 5.7, "H96–O101": 0.98, "O93–H96": 1.84}, "stiff_vibrations_per_cm": [1545, 3189, 3508], "bonded_neighbours_Å": {"O93": "Si109 1.57, La74 2.69, La78 2.77", "H96": "O101 0.98", "O101": "H96 0.98, H104 0.99, La80 2.61, La78 2.78", "H104": "O101 0.99", "Si109": "O93 1.57, Cl116 2.07, Cl115 2.09, Si111 2.33", "Cl114": "La75 3.09"}, "loewdin_charges_e": {"O93": -0.79, "H96": 0.39, "O101": -0.62, "H104": 0.37, "Si109": 1.04, "Cl114": -0.55, "mean of all atoms": 0.03}, "gap_eV": {"r²SCAN+rVV10": 3.91, "HSE06-D3(BJ)": 4.79}, "dipole_e_Å": -0.03, "other_bonds_since_the_reactants": "La75–Cl114 and La81–Cl115 formed"}, {"state": "the path's end", "is": "no minimum, but the point to which the atoms were dragged", "energy_eV": -1.62, "lengths_Å": {"H104–Cl114": 1.28, "Si109–O93": 1.56, "O101–H104": 4.32, "Si109–Cl114": 6.49, "H96–O101": 0.96, "O93–H96": 2.33}}, {"state": "the surface after the step", "is": "a minimum", "lengths_Å": {"Si109–O93": 1.56, "H96–O101": 0.96, "O93–H96": 2.69}, "stiff_vibrations_per_cm": [3831], "bonded_neighbours_Å": {"O93": "Si109 1.56, La78 2.60, La74 2.64", "H96": "O101 0.96", "O101": "H96 0.96, La80 2.49, La78 2.55, La75 2.95", "Si109": "O93 1.56, Cl116 2.08, Cl115 2.10, Si111 2.33"}, "loewdin_charges_e": {"O93": -0.76, "H96": 0.35, "O101": -0.73, "Si109": 1.07, "mean of all atoms": 0.03}, "gap_eV": {"r²SCAN+rVV10": 3.57, "HSE06-D3(BJ)": 4.41}, "band_edges_from_the_vacuum_eV": {"r²SCAN+rVV10": {"highest_filled": -5.08, "lowest_empty": -1.51}, "HSE06-D3(BJ)": {"highest_filled": -5.7, "lowest_empty": -1.29}}, "dipole_e_Å": 0.36, "other_bonds_since_the_reactants": "La75–O101 formed"}, {"state": "the leaving gas", "is": "a molecule of HCl", "lengths_Å": {"H104–Cl114": 1.28}, "stiff_vibrations_per_cm": [2968], "bonded_neighbours_Å": {"H104": "Cl114 1.28", "Cl114": "H104 1.28"}, "bader_charges_e": {"H104": 0.29, "Cl114": -0.29}, "loewdin_charges_e": {"H104": 0.28, "Cl114": -0.19, "mean of all atoms": 0.05}, "homo_lumo_gap_eV": {"r²SCAN+rVV10": 7.77, "HSE06-D3(BJ)": 8.29}}]}, "structures": {"about": "Positions in Å of the reacting groups and the atoms that hold them, with the vacuum along +z. The slab is periodic in its plane, so two bonded atoms may be printed a cell apart. The minima and saddles are r²SCAN+rVV10's.", "the path's start": "La74 2.00 7.96 16.14; La75 -3.87 11.58 15.80; La78 0.02 11.06 15.60; La80 -2.10 8.00 15.84; O93 1.09 9.91 17.66; H96 -0.47 9.58 17.89; O101 -1.46 9.59 17.78; H104 -1.81 10.06 18.54; Si109 1.50 10.21 19.18; Cl110 -1.74 10.24 21.08; Si111 0.15 9.39 20.95; Cl112 -0.28 7.38 20.78; Cl113 1.10 9.71 22.72; Cl114 0.32 12.22 19.37; Cl115 3.30 11.30 19.43; Cl116 2.70 8.25 19.45", "saddle 1": "La74 2.03 7.97 16.07; La75 -3.87 11.59 15.80; La78 0.02 11.06 15.61; La80 -2.09 8.00 15.84; O93 1.14 9.90 17.69; H96 -0.42 9.58 17.87; O101 -1.40 9.62 17.71; H104 -1.77 10.12 18.46; Si109 1.60 10.14 19.19; Cl110 -1.81 10.32 20.83; Si111 0.20 9.88 21.08; Cl112 0.14 7.93 21.73; Cl113 0.92 11.03 22.60; Cl114 0.27 12.40 19.26; Cl115 3.31 11.34 19.41; Cl116 2.68 8.26 19.53", "saddle 2": "La74 2.06 8.01 15.98; La75 -3.89 11.60 15.75; La78 0.00 11.05 15.63; La80 -2.09 7.98 15.87; O93 1.35 9.64 17.90; H96 -0.36 9.41 17.85; O101 -1.26 9.71 17.59; H104 -1.43 10.43 18.27; Si109 1.82 9.86 19.39; Cl110 -1.40 8.48 20.53; Si111 0.38 9.26 21.19; Cl112 1.27 7.73 22.22; Cl113 0.07 10.76 22.52; Cl114 -1.06 11.99 19.40; Cl115 2.60 11.75 19.75; Cl116 3.51 8.66 19.80", "the surface after the step": "La74 2.03 8.01 15.93; La75 -3.76 11.61 15.88; La78 -0.01 11.03 15.75; La80 -2.09 8.02 15.87; O93 1.26 9.83 17.68; H96 -1.38 9.85 18.20; O101 -1.74 10.02 17.32; Si109 1.73 9.96 19.16; Cl110 -1.49 9.69 20.80; Si111 0.19 10.87 20.65; Cl112 0.96 11.11 22.52; Cl113 -0.40 12.72 19.96; Cl115 3.38 11.22 19.42; Cl116 2.30 8.14 19.99"}, "notes_on_the_results": {"doubts": ["Off the path, the search met a minimum at -2.78 eV in r²SCAN+rVV10, in which bonds have already changed (O93–H96 parted). So there may be an easier way, and no value counts from it.", "Another proposed path, which might be lower, came to nothing in DFT. It reacted in another way first.", "At saddle 2 none of the step's own bonds is clearly forming or breaking: each is either well beyond a bond's length or little changed by the unstable mode, in which Cl114 moves most. So it's either a very loose saddle or that of another motion on the way, such as a group's turning. Values that rest on it are this path's, and a better path may lie lower.", "The path starts where O93–H96 parted already. No path up to there was converged, so a higher saddle may come first.", "This path's product lies 0.7 eV above the lowest that was found in r²SCAN+rVV10, so the rise to it is this path's alone, and the step's may be far lower."]}, "run_times": ["search for the step's paths with the learned potential PET-MAD and D3(BJ) (116 atoms): 9,050 s on 16 vCPUs (AMD EPYC).", "first guesses at the step's saddles with the learned potential PET-MAD and D3(BJ) (116 atoms): 505 s on 16 vCPUs (AMD EPYC).", "searches for saddles and their ends with a learned potential, and not DFT, 3 runs (116 atoms): 29 to 467 s each on one shared H100.", "turning groups about their bonds, with no energies: 2 s on 4 vCPUs (AMD EPYC).", "relaxations with a learned potential, and not DFT, 2 runs (114 to 116 atoms): 28 to 33 s each on one shared H100.", "checks of the proposed structures with the learned potential PET-MAD and D3(BJ), 2 runs (116 atoms): 36 to 322 s each on 8 vCPUs (AMD EPYC).", "r²SCAN+rVV10 relaxation in our DFT code, with the learned potential PET-MAD choosing the steps, 9 runs (108 to 116 atoms): 57 to 276 s each on 16 vCPUs (AMD EPYC, Intel Xeon).", "r²SCAN+rVV10 single point in our DFT code, with a search for lower electronic states, 16 runs (108 to 116 atoms): 61 to 266 s each on 16 vCPUs (AMD EPYC, AMD EPYC 9755, Intel Xeon).", "r²SCAN+rVV10 relaxation of a molecule in our DFT code, with the learned potential PET-MAD choosing the steps, 2 runs (2 to 8 atoms): 18 to 28 s each on 8 vCPUs (AMD EPYC, Intel Xeon).", "r²SCAN+rVV10 single point of a molecule in our DFT code, with a search for lower electronic states, 2 runs (2 to 8 atoms): 22 to 25 s each on 8 vCPUs (AMD EPYC, AMD EPYC 9755).", "r²SCAN+rVV10 search for saddles and their ends in our DFT code, with the learned potential PET-MAD choosing the steps, 3 runs (116 atoms): 2,386 to 6,850 s each on 16 vCPUs (AMD EPYC).", "search for the lowest product with the learned potential PET-MAD and D3(BJ) (116 atoms): 773 s on 16 vCPUs (AMD EPYC).", "rev-vdW-DF2 single point in our DFT code, with a search for lower electronic states, 2 runs (108 to 114 atoms): 65 to 124 s each on 16 vCPUs (AMD EPYC, AMD EPYC 9755).", "RPBE single point in our DFT code, with a search for lower electronic states, 2 runs (108 to 114 atoms): 53 to 106 s each on 16 vCPUs (AMD EPYC, AMD EPYC 9755).", "HSE06-D3(BJ) single point in our DFT code, with a search for lower electronic states (114 atoms): 31 s on one H100.", "ωB97M-V single point in our DFT code, with a search for lower electronic states (114 atoms): 55 s on one H100.", "rev-vdW-DF2 single point of a molecule in our DFT code, with a search for lower electronic states, 2 runs (2 to 8 atoms): 15 to 36 s each on 8 vCPUs (AMD EPYC 9755, Intel Xeon).", "RPBE single point of a molecule in our DFT code, with a search for lower electronic states, 2 runs (2 to 8 atoms): 6 to 17 s each on 8 vCPUs (AMD EPYC 9755, Intel Xeon).", "HSE06-D3(BJ) single point of a molecule in our DFT code, with a search for lower electronic states (8 atoms): 10 s on one H200.", "ωB97M-V single point of a molecule in our DFT code, with a search for lower electronic states (8 atoms): 16 s on one H200.", "HSE06-D3(BJ) single point of a molecule in our DFT code, with a search for lower electronic states (2 atoms): 14 s on 8 vCPUs (AMD EPYC).", "ωB97M-V single point of a molecule in our DFT code, with a search for lower electronic states (2 atoms): 38 s on 8 vCPUs (AMD EPYC).", "HSE06-D3(BJ) single point in our DFT code, with a search for lower electronic states (108 atoms): 20 s on one H200.", "ωB97M-V single point in our DFT code, with a search for lower electronic states (108 atoms): 35 s on one H200.", "rev-vdW-DF2 single points on 6 structures in our DFT code, with a search for lower electronic states (116 atoms): 606 s on 16 vCPUs (AMD EPYC 9755).", "RPBE single points on 6 structures in our DFT code, with a search for lower electronic states (116 atoms): 449 s on 16 vCPUs (AMD EPYC 9755).", "HSE06-D3(BJ) single points on 6 structures in our DFT code, with a search for lower electronic states (116 atoms): 94 s on one H100.", "ωB97M-V single points on 6 structures in our DFT code, with a search for lower electronic states (116 atoms): 228 s on one H100.", "r²SCAN+rVV10 force constants by finite differences in our DFT code, 7 runs (108 to 116 atoms): 340 to 2,529 s each on 16 vCPUs (AMD EPYC, AMD EPYC 9755, Intel Xeon, Intel Xeon 6975P-C).", "r²SCAN+rVV10 force constants by finite differences in our DFT code, 2 runs (2 to 8 atoms): 29 to 246 s each on 8 vCPUs (AMD EPYC, Intel Xeon)."]}